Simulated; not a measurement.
{"formula": "SrIrPdGa2", "space_group": "P4/nmm", "property": "Bader charges", "method": {"name": "r²SCAN, with Bader's analysis of the density", "program": "our DFT code", "known_error": "In our tests on over 100 crystals, our DFT code's and VASP's mean charges of an element differed by 0.01 e in the median, and by about 0.3 e at most, in perchlorates, where our DFT code's match a calculation with all the electrons."}, "notes": ["Sites are numbered by element in the order of the structure's list, and are given only where an element's atoms differ by 0.05 e or more.", "A Bader charge is not an oxidation state: in a salt it's usually smaller, and in an alloy it also counts how the atoms share the space.", "Our own script averages the atoms' charges, and gives any maximum of the density on a bond between two like atoms of a non-metal or metalloid to those atoms.", "Electrons between the atoms, as in an electride, count as an atom's unless the density has a maximum there.", "The values leave out spin–orbit coupling."], "structure": {"origin_choice": 2, "cell": {"a": 4.361, "c": 10.248}, "sites": [["Sr", "2c", 0.25, 0.25, 0.2365], ["Ir", "2a", 0.75, 0.25, 0], ["Pd", "2c", 0.25, 0.25, 0.6277], ["Ga", "2b", 0.75, 0.25, 0.5], ["Ga", "2c", 0.25, 0.25, 0.8819]], "relaxed_in": "r²SCAN", "starting_structure": "a calculated one from the Open Quantum Materials Database"}, "values": {"mean_charges_e": {"Sr": 1.42, "Ir": -1.01, "Pd": -1.03, "Ga": 0.32}, "charges_of_unlike_sites_e": {"Ga1": 0.26, "Ga2": 0.37}, "mean_basin_volumes_Å3": {"Sr": 17.9, "Ir": 23.1, "Pd": 24.5, "Ga": 16.0}}, "ground_state": {"method": "r²SCAN", "program": "our DFT code", "energy_above_hull_meV_per_atom": 33, "magnetic_order": "none"}, "run_times": {"this_property": ["Our DFT code, r²SCAN single point with Bader charges (10 atoms, 432 k-points): 31 s on 4 vCPUs (AMD EPYC)."]}}